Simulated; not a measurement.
{"formula": "C13H19ClO3", "space_group": "P2_1", "property": "refractive index and optical absorption", "method": {"name": "r²SCAN+rVV10 by independent particles, moved to HSE06's gap, without excitons, local fields, phonons or spin–orbit coupling", "program": "dft", "known_error": "In our tests on three crystals of molecules or rare-gas atoms the refractive index was 6 to 9% too high, partly because their relaxed cells are denser than the measured ones."}, "notes": ["The onsets rest on HSE06's gap, which is too narrow in such crystals, and leave out excitons, which lower a real edge and so take back much of that error, or reverse it. In our two tests, that gap lay 0.3 and 0.4 eV above the measured edge of absorption.", "Coordinates of k are in the reciprocal axes of the conventional cell.", "The remaining notes are on the crystal's structure and ground state.", "In a crystal of molecules, the gap in r²SCAN+rVV10 was typically 35 to 45% narrower than by G₀W₀ in our tests."], "caution": "Some of these results are doubtful; see the notes after them.", "values": {"refractive_index_at_long_wavelengths": 1.62, "electronic_permittivity": 2.61, "refractive_index_at_589_nm": 1.63, "refractive_index_at_589_nm_by_polarisation": {"at 15° from a": 1.6, "along b": 1.62, "at 17° from c": 1.67}, "birefringence_at_long_wavelengths": 0.071, "birefringence_at_589_nm": 0.076, "abbe_number": 65, "onset_of_direct_absorption_at_1_per_μm_eV": 4.94, "onset_above_band_gap_eV": 0.05, "onset_of_direct_absorption_at_10_per_μm_eV": 6.52, "direct_absorption_at_589_nm_per_μm": 0, "efficiency_of_an_ideal_solar_cell_0.5_μm_thick_by_direct_absorption_percent": 0.0}, "structure": {"cell": {"a": 7.18, "b": 6.843, "c": 12.274, "beta": 92.24}, "sites": [["C", "2a", -0.0041, 0, 0.1567], ["C", "2a", 0.0082, 0.7861, 0.1972], ["C", "2a", 0.1813, 0.7899, 0.5187], ["C", "2a", 0.1863, 0.9646, 0.5949], ["C", "2a", 0.1981, 0.0806, 0.1727], ["C", "2a", 0.2129, 0.7662, 0.237], ["C", "2a", 0.2216, 0.1008, 0.295], ["C", "2a", 0.2355, 0.8882, 0.3416], ["C", "2a", 0.2369, 0.2641, 0.1096], ["C", "2a", 0.2945, 0.8157, 0.037], ["C", "2a", 0.3167, 0.8934, 0.1532], ["C", "2a", 0.3703, 0.7232, 0.4829], ["C", "2a", 0.4753, 0.4233, 0.8217], ["H", "2a", 0.0261, 0.182, 0.8679], ["H", "2a", 0.0451, 0.5095, 0.9298], ["H", "2a", 0.0867, 0.258, 0.7378], ["H", "2a", 0.0459, 0.0104, 0.6129], ["H", "2a", 0.1033, 0.5878, 0.7994], ["H", "2a", 0.0978, 0.6718, 0.5514], ["H", "2a", 0.1352, 0.3771, 0.1279], ["H", "2a", 0.1503, 0.7968, 0.0082], ["H", "2a", 0.2282, 0.2365, 0.0218], ["H", "2a", 0.2632, 0.0863, 0.5612], ["H", "2a", 0.2639, 0.617, 0.2482], ["H", "2a", 0.3638, 0.6739, 0.0321], ["H", "2a", 0.3613, 0.914, 0.9802], ["H", "2a", 0.3627, 0.5748, 0.4494], ["H", "2a", 0.3753, 0.3221, 0.1309], ["H", "2a", 0.4031, 0.2828, 0.8208], ["H", "2a", 0.4164, 0.5137, 0.8851], ["H", "2a", 0.4821, 0.7332, 0.545], ["H", "2a", 0.4437, 0.494, 0.7437], ["O", "2a", 0.0935, 0.853, 0.4173], ["O", "2a", 0.2232, 0.2477, 0.3495], ["O", "2a", 0.4067, 0.8621, 0.3991], ["Cl", "2a", 0.3009, 0.8999, 0.7232]], "relaxed_in": "r²SCAN+rVV10", "starting_structure": "a measured one from the Crystallography Open Database"}, "ground_state": {"method": "r²SCAN+rVV10", "program": "dft", "energy_above_hull_meV_per_atom": 172, "magnetic_order": "none"}, "notes_on_the_results": {"notes": ["Every transition is moved up by 1.32 eV, which makes the least direct gap 4.94 eV, as in HSE06. The band gap in HSE06 is 4.89 eV, and without phonons nothing is absorbed between the two.", "The transition across r²SCAN+rVV10's least direct gap, at a point near k = (0.5, 0.43, −0.39), is weak: its Kane energy 2|p|²/m is 0.02 eV, as a mean over polarisations. Several states lie at each end, and the Kane energy is summed over those at one end. No transition at that point up to 3.0 eV higher has a mean Kane energy of 1 eV.", "Some polarisation reaches 1 per μm at 4.94 eV, but from 5.06 to 6.00 eV none does, and only at 6.09 eV do they all. The first polarisation lies along b and the last at 16° from c, 90° apart. In between, the strongest absorption falls back to 0.00 per μm, at 5.28 eV.", "Up to 12 eV, the mean ε₂, smoothed by 0.1 eV, has peaks of 0.39 at 6.5 eV, 0.62 at 7.7 eV, 1.5 at 9.6 eV and 3.3 at 11.1 eV.", "A weaker band lies below the main absorption, and the onset at 1 per μm may be either's.", "The remaining notes are on the crystal's structure and ground state.", "Its volume ends 7% smaller than in the measured structure from which it began. The calculation leaves out thermal and zero-point expansion."]}, "run_times": {"this_property": ["HSE06 single point with band energies (72 atoms, 8 k-points, bands at 5 k-points): 48 s on 16 vCPUs (Intel Xeon).", "r²SCAN+rVV10 single point with independent-particle optics (72 atoms, 36 k-points, 18-point k-mesh for the optics, 254 bands, k·p interpolation between the k-points): 65 s on 16 vCPUs (Intel Xeon).", "r²SCAN+rVV10 single point with independent-particle optics (72 atoms, 36 k-points, 1 k-point for the optics, 103 empty bands): 42 s on 16 vCPUs (Intel Xeon).", "Together these used 41 vCPU-minutes."]}}